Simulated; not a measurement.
{"formula": "TaRh8", "space_group": "I4/mmm", "property": "plasma frequency and Fermi velocity", "method": {"name": "r²SCAN", "program": "The DFT code and BoltzTraP2 26.3.1", "known_error": "In our tests on 28 metals, its plasma frequencies missed the measured ones by 13% in the median and were mostly too high, most of all in the magnets Fe and FeSn, at 1.7 and 2.6 times the measured."}, "notes": ["BoltzTraP2 interpolated the bands from 7650 irreducible k-points. The sums over the Fermi surface are at 300 K, without spin–orbit coupling. The plasma frequency is Drude's, unscreened. All electrons are taken to have one mean free path λ, which isn't calculated. Correlations that make electrons heavier are left out."], "structure": {"cell": {"a": 8.142, "c": 3.827}, "sites": [["Ta", "2a", 0, 0, 0], ["Rh", "8h", 0.3355, 0.3355, 0], ["Rh", "8i", 0.3331, 0, 0]], "relaxed_in": "r²SCAN", "starting_structure": "a calculated one from the Open Quantum Materials Database"}, "values": {"plasma_frequency_eV": 5.07, "rms_fermi_velocity_1e5_m_per_s": 3.8, "resistivity_times_mean_free_path_1e-16_ohm_m2": 8.09, "lowest_plasma_frequency_eV": 4.88, "highest_plasma_frequency_eV": 5.43, "resistivity_times_mean_free_path_along_best_axis_1e-16_ohm_m2": 7.13, "resistivity_times_mean_free_path_along_worst_axis_1e-16_ohm_m2": 8.67}, "ground_state": {"method": "r²SCAN", "program": "dft", "energy_above_hull_meV_per_atom": 22, "magnetic_order": "none"}, "notes_on_the_results": {"notes": ["The plasma frequency is 4.88 eV in the ab plane and 5.43 along c, with a root mean square of 5.07. On their own k-mesh, these sums have 0.96 states per eV and atom at the Fermi level.", "The resistivity times λ is 8.67 × 10⁻¹⁶ Ω m² in the ab plane and 7.13 along c, with a harmonic mean of 8.09."]}, "run_times": {"this_property": ["r²SCAN single point with band energies, 2 runs (9 atoms, 360 k-points): 16 s (bands at 78 k-points) and 20 s (bands at 159 k-points) on 4 vCPUs (AMD EPYC).", "r²SCAN single point with band energies, 20 runs (9 atoms, 360 k-points): from 10 s (bands at 499 k-points) to 24 s (bands at 910 k-points) on 16 vCPUs (AMD EPYC), summing to 5.7 min.", "BoltzTraP2, band interpolation and Boltzmann transport, 5 runs (9 atoms, 16 bands): from 5 s (78 irreducible k-points) to 84 s (2,730 irreducible k-points) on 4 vCPUs (Intel Xeon), summing to 2.1 min.", "BoltzTraP2, band interpolation and Boltzmann transport (9 atoms, 16 bands, 7,650 irreducible k-points): 9.3 min on 32 vCPUs (AMD EPYC).", "Together these used 6.6 vCPU-hours."]}}